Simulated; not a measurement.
{"formula": "Cr3C2", "space_group": "Pnma", "property": "orbital make-up of the electronic states", "method": {"name": "r²SCAN, with Löwdin's projections of the states", "program": "our DFT code", "known_error": "In our tests on 61 crystals, our DFT code and VASP agreed within 0.05 eV on a centre and 1 point on a share nine times in ten, but another choice of orbitals often changes a share by 10 to 60% of itself, and typically moves a centre by 0.1 eV, or by 0.3 for an early metal's d and 0.7 for a metal's p."}, "notes": ["Our DFT code projects the states on free atoms' orbitals, made orthogonal by Löwdin's method, and our own script averages over energy, so counts and shares are approximate.", "A shell's centre is the mean energy of the middle 80% of its filled states, over all its element's atoms, and its marks are the means around their 10% and 90% points. Its count includes its share of the bonds, so a formally empty shell has one too.", "Energies are from the Fermi level, and states are counted down to −17 eV. A shell may have gaps between its marks, so its centre is a mean and needn't be a level. Weight in a distant band can pull a mark far out, and the centre too.", "Densities of states are of both spins, and are converged to about 5%, except beside narrow peaks and in dips. Those at the Fermi level are averaged over about 0.1 eV, so beside a steep edge they take in its tail.", "The rest of the states lies in shells that aren't named, such as most elements' outer s, or in no orbital, as between the atoms. Most metals' empty p shells aren't projected on, so their neighbours' counts and shares take in part of that weight.", "The remaining notes are on the crystal's structure and ground state.", "r²SCAN can give a metal moments that are too large, or that the real one lacks, and can choose the wrong order."], "caution": "The crystal's structure or ground state is in some doubt; see the notes after the results.", "structure": {"cell": {"a": 5.543, "b": 2.795, "c": 11.504}, "sites": [["Cr", "4c", 0.0233, 0.25, 0.0971], ["Cr", "4c", 0.181, 0.25, 0.7269], ["Cr", "4c", 0.3674, 0.25, 0.9303], ["C", "4c", 0.0982, 0.25, 0.294], ["C", "4c", 0.2338, 0.25, 0.5461]], "relaxed_in": "r²SCAN", "starting_structure": "a measured one from the Crystallography Open Database"}, "values": {"filled_shells": {"Cr 3d": {"electrons_per_atom": 5.0, "centre_eV": -2.94, "lower_mark_eV": -7.2, "upper_mark_eV": -0.7}, "C 2p": {"electrons_per_atom": 3.3, "centre_eV": -4.88, "lower_mark_eV": -6.9, "upper_mark_eV": -2.5}}, "states_at_the_fermi_level_per_eV_per_atom": 0.47, "mean_states_per_eV_per_atom_in_ranges_from_the_fermi_level": {"−1.5 to 0 eV": 0.59, "−0.3 to 0 eV": 0.45, "0 to 0.3 eV": 0.55, "0 to 1.5 eV": 0.77}, "shares_at_the_fermi_level_percent": {"Cr 3d": 88, "C 2p": 8, "the rest": 3}, "states_at_the_fermi_level_per_eV_per_atom_of_its_element": {"Cr 3d": 0.69, "C 2p": 0.099}}, "ground_state": {"method": "r²SCAN", "program": "our DFT code", "energy_above_hull_meV_per_atom": 0, "magnetic_order": "antiferromagnetic"}, "notes_on_the_results": {"notes": ["Within 1.5 eV of the Fermi level the density of states, per eV and atom and averaged over about 0.1 eV, is highest (1.06) at the upper end of that range. Within 1.5 eV of the Fermi level it is lowest (0.42) at −0.35 eV.", "The remaining notes are on the crystal's structure and ground state.", "Learned potentials relaxed some other structures of this formula and put them higher, and DFT didn't calculate them, so one may still be lower."]}, "run_times": {"this_property": ["Our DFT code, r²SCAN single point with density of states (20 atoms, 273 k-points, 1,656-point k-mesh for the density of states, spin-polarised): 2.7 min on 16 vCPUs (AMD EPYC)."]}}